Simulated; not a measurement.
{"compound": "Zn2(C8H18NO)2(Et)2", "formula": "C20H46N2O2Zn2", "g_per_mol": 477.4, "ligands_with_charges_guessed_from_their_bond_lengths": {"C8H18NO": "CC(CC(C)(C)[O-])N(C)C, bound by 1 N and 1 O to 2 metal atoms", "Et": "C[CH2-], bound by 1 C"}, "crystal": "The start is a measured structure (at 100 K, Han et al., 2020, doi:10.1039/c9dt04644e; COD 7703703). As it's used here, it's in P-1 and is made of molecules, with 1 C20H46N2O2Zn2 in a primitive cell.", "method": "Plane-wave PAW DFT in VASP 6.6.1, at 520 eV, without spin–orbit coupling. rev-vdW-DF2 relaxed the crystal, with its cell and in its starting symmetry unless a mode at Γ proved clearly unstable, and the free molecule. r²SCAN-D4, r²SCAN+rVV10 and, in all but the dearest crystals, PBE0-D4 are single points on those structures. The compound is taken to stay this crystal and to evaporate whole: melting, other crystal forms, the loss of a ligand and decomposition weren't calculated, so a value doesn't show that it can be sublimed. Each molecule is in a cube that keeps it over 9 Å from its images, with a dipole correction. The crystal's k-mesh is 2×2×2 for its energies, in a primitive cell of 8.7×8.8×9.3 Å. PBE0's exact exchange is cut off at 7 Å in both phases. No other size of molecule was tried in the vapour. Every method shares rev-vdW-DF2's harmonic vibrations. The crystal has no thermal expansion or disorder, which overstates the entropy of sublimation and the pressure. The gas is ideal, with one conformer and any mirror image. Above its melting point the real pressure is the liquid's, which is lower. The vibrations come from finite differences, of 0.015 Å in the gas and 0.015 Å in the crystal, in a cell of 216 atoms at one k-point, with Phonopy and no dipole–dipole correction. Imaginary modes count as real, and none as under 8 cm⁻¹. By our own approximation, each group that can turn has a weak further spring, so that its entropy tends to a free rotor's and doesn't grow without limit.", "known_errors": ["In a check against measurements, rev-vdW-DF2 met our marks for enthalpies and temperatures, but missed our mark for changes between like compounds. They're mostly halides, carbonyls, cyclopentadienyls and β-diketonates, with no amide or alkoxide. Some vibrations, single points and gases' shapes were redone after its first scores.", "On 69 measured crystals the enthalpy's mean error was 13% in rev-vdW-DF2, 13% in r²SCAN-D4, 19% in r²SCAN+rVV10 and 11% in PBE0-D4, with biases of +8%, +3%, +17% and +3%. Part of that is the measurements', as two of one compound differ by 13% on average, in the 39 that have several. In rev-vdW-DF2 the change between 92 like pairs was off by 14 kJ/mol (81% of its mean size), with the right sign in 40 of the 53 changes of 10 kJ/mol or more.", "On 29, the kelvins at which a measured pressure is reached were off by 8%, 12%, 8% and 12%, in that order of methods, and the pressures by a mean 1.0, 1.6, 1.0 and 1.7 powers of ten. For the 16 metal-organics, hypothetical packings included, log10 of the calculated pressure over the measured one averaged +1.2, +1.9, +0.1 and +2.4, and 9 M(acac)3's entropies of sublimation were 12 to 20% too high, which r²SCAN+rVV10's high enthalpies offset.", "Hypothetical packings were off by 24% in 25 enthalpies and 15% in 6 temperatures, in rev-vdW-DF2. The worst temperature, ZrBr4's, was off by -44%.", "A second DFT program, our DFT code, repeated 44 early crystals' static energies on the same structures. It differed by a mean 1.5% in r²SCAN+rVV10, but was always lower in rev-vdW-DF2: by 4 to 7% for compounds with carbon, and by up to 18% for halides.", "In small crystals, 680 eV (six tested) or finer grids (five) moved the static energies by 0.6% at most. Another 3 Å on the least vacuum and the mesh's least repeat (eleven) moved them by up to 0.3%, or 2% in SbI3. A larger cell for the vibrations moved six crystals' entropies by up to 1.6%, and their lowest optical modes by up to 7%, but in 39 whose first cell had forces of over 0.04 eV/Å it moved the entropy by up to 6%, and in 17 of those a low mode by 10 to 58%. ", "For a random 30 early molecules of over 35 atoms, a longer search of the gas's shapes, from another seed, gained at most 0.6 kJ/mol (0.3% of the static energy). "], "spin": {"net_unpaired_electrons": "0", "about": "No other spin of the crystal's own molecule was calculated. The monomer's spin was chosen separately."}, "sublimation": [{"change": "Zn2(C8H18NO)2(Et)2, crystal → Zn2(C8H18NO)2(Et)2, gas", "static_energy_kJ_per_mol": {"rev-vdW-DF2": 142.4, "r²SCAN-D4": 125.7, "r²SCAN+rVV10": 146.8, "PBE0-D4": 117.6, "range": "29.2 kJ/mol, 22% of their mean size"}, "enthalpy_at_298_K_kJ_per_mol": {"rev-vdW-DF2": 138.9, "r²SCAN-D4": 122.2, "r²SCAN+rVV10": 143.3, "PBE0-D4": 114.1, "range": "29.2 kJ/mol, 23% of their mean size"}, "entropy_at_298_K_and_1_bar_J_per_mol_K": 252, "zero_point_change_kJ_per_mol": -3.0}, {"change": "1/2 Zn2(C8H18NO)2(Et)2, crystal → ZnC10H23NO (the monomer), gas", "static_energy_kJ_per_mol": {"rev-vdW-DF2": 149.0, "r²SCAN-D4": 152.8, "r²SCAN+rVV10": 166.4, "PBE0-D4": 145.8, "range": "20.6 kJ/mol, 13% of their mean size"}, "enthalpy_at_298_K_kJ_per_mol": {"rev-vdW-DF2": 145.3, "r²SCAN-D4": 149.0, "r²SCAN+rVV10": 162.6, "PBE0-D4": 142.0, "range": "20.6 kJ/mol, 14% of their mean size"}, "entropy_at_298_K_and_1_bar_J_per_mol_K": 241, "zero_point_change_kJ_per_mol": -3.4}], "vapour_pressure_over_the_crystal": {"°C": [25, 125, 175, 225], "log10_Pa": {"r²SCAN-D4": [-3.3, 2.1, 3.8, 5.2], "r²SCAN+rVV10": [-7.0, -0.7, 1.4, 3.0], "PBE0-D4": [-1.8, 3.1, 4.8, 6.1]}, "K_at_which_it_is_133_Pa_(1_Torr)": {"rev-vdW-DF2": 454, "r²SCAN-D4": 399, "r²SCAN+rVV10": 469, "PBE0-D4": 372, "range": "97 K, 23% of their mean size"}, "share_of_the_molecules_there": {"Zn2(C8H18NO)2(Et)2": {"rev-vdW-DF2": 0.95, "r²SCAN-D4": 1.0, "r²SCAN+rVV10": 1.0, "PBE0-D4": 1.0}, "ZnC10H23NO (the monomer)": {"rev-vdW-DF2": 0.051, "r²SCAN-D4": 8.8e-05, "r²SCAN+rVV10": 0.0021, "PBE0-D4": 3.5e-05}}}, "parts_of_the_first_static_energy_kJ_per_mol": {"parting_the_rigid_molecules_in_rev-vdW-DF2": 144.5, "their_relaxing_in_the_gas_in_rev-vdW-DF2": -2.1, "the_D4_term_of_r²SCAN-D4": 85.4, "the_D4_term_of_PBE0-D4": 131.1}, "in_rev-vdW-DF2": {"mean_bonds_Å": {"measured": {"Zn–O": 1.984, "Zn–C": 1.992, "Zn–N": 2.194}, "relaxed_crystal": {"Zn–O": 2.006, "Zn–C": 1.981, "Zn–N": 2.225}, "gas": {"Zn–O": 2.005, "Zn–C": 1.979, "Zn–N": 2.264}}, "crystal": {"density_g_per_cm3": 1.325, "short_contacts_between_molecules_Å": {"H···H": 2.24, "C···H": 2.86, "C···C": 3.58}, "lowest_optical_modes_at_Γ_cm-1": "33 42 47 54 57 74 78 82 89 91 92 108", "space_group": "P-1", "hall_symbol": "-P 1", "cell_Å_and_degrees": [8.659, 8.753, 9.345, 73.248, 75.11, 63.108], "fractional_sites": "Zn 0.4482 0.4131 0.1579; O 0.6077 0.5345 0.0503; N 0.2406 0.6576 0.2270; C 0.7339 0.5197 0.2574; C 0.7530 0.7238 0.0090; C 0.1910 0.8945 0.3607; C 0.6723 0.0560 0.3017; C 0.4644 0.7863 0.1759; C 0.6375 0.6390 0.1229; C 0.1464 0.7775 0.1006; C 0.1201 0.5949 0.3443; C 0.3240 0.7363 0.2910; C 0.4918 0.2065 0.3258; H 0.8613 0.4213 0.2169; H 0.6584 0.4486 0.3367; H 0.7565 0.5960 0.3192; H 0.7853 0.8030 0.0597; H 0.8762 0.6213 0.9674; H 0.6856 0.8087 0.9114; H 0.0878 0.8654 0.4447; H 0.2592 0.9334 0.4186; H 0.1281 0.0080 0.2736; H 0.7791 0.0987 0.2842; H 0.6890 0.0056 0.2006; H 0.6954 0.9430 0.3979; H 0.4977 0.8638 0.2281; H 0.4069 0.8763 0.0747; H 0.0340 0.8935 0.1365; H 0.0986 0.7065 0.0557; H 0.2353 0.8197 0.0085; H 0.9991 0.7031 0.3824; H 0.1870 0.5110 0.4419; H 0.0823 0.5165 0.2978; H 0.3878 0.6312 0.3835; H 0.4774 0.2484 0.4315; H 0.3881 0.1588 0.3451"}, "gas": {"Zn2(C8H18NO)2(Et)2": {"search": "The learned potential OrbMol-v2 relaxed 32 shaken starts, with any groups turned, and no other isomer tried. DFT relaxed the shape that it has in the crystal's start, and the potential's lowest. They ended within 0.3 kJ/mol.", "ligand_atoms_at_bonding_distance": "Zn has 1 C and 1 N and 2 O (×2)", "dipole_D": 0.0, "symmetry_within_0.3_Å": {"symmetry_number": 1}, "lowest_modes_cm-1": "25 32 32 36 41 59 71 74 84 87 95 104", "structure_Å": "Zn 0.302 -0.422 1.419; Zn -0.302 0.422 -1.419; O 0.892 0.965 0.095; O -0.892 -0.965 -0.095; N -1.120 1.056 2.377; N 1.120 -1.056 -2.377; C 2.516 2.132 1.422; C 1.631 3.107 -0.710; C -2.516 -2.132 -1.422; C -1.631 -3.107 0.710; C -1.244 3.412 3.324; C 1.244 -3.412 -3.324; C 2.492 -2.268 2.228; C -2.492 2.268 -2.228; C 0.121 2.974 1.270; C -0.121 -2.974 -1.270; C 1.276 2.267 0.525; C -1.276 -2.267 -0.525; C -2.352 1.175 1.579; C -1.438 0.413 3.663; C 2.352 -1.175 -1.579; C 1.438 -0.413 -3.663; C -0.405 2.361 2.578; C 0.405 -2.361 -2.578; C 1.308 -1.457 2.774; C -1.308 1.457 -2.774; H 3.343 1.696 0.840; H 2.321 1.460 2.272; H 2.843 3.109 1.815; H 0.753 3.209 -1.368; H 1.979 4.115 -0.431; H 2.433 2.608 -1.278; H -3.343 -1.696 -0.840; H -2.321 -1.460 -2.272; H -2.843 -3.109 -1.815; H -1.979 -4.115 0.431; H -2.433 -2.608 1.278; H -0.753 -3.209 1.368; H -1.676 3.024 4.257; H -0.604 4.266 3.588; H -2.063 3.794 2.695; H 1.676 -3.024 -4.257; H 0.604 -4.266 -3.588; H 2.063 -3.794 -2.695; H 3.040 -2.812 3.019; H 3.225 -1.623 1.715; H 2.164 -3.026 1.494; H -3.225 1.623 -1.715; H -2.164 3.026 -1.494; H -3.040 2.812 -3.019; H 0.459 3.996 1.520; H -0.715 3.105 0.560; H -0.459 -3.996 -1.520; H 0.715 -3.105 -0.560; H -3.122 1.782 2.094; H -2.749 0.167 1.398; H -2.136 1.618 0.599; H -2.225 0.951 4.224; H -0.531 0.353 4.281; H -1.793 -0.610 3.472; H 3.122 -1.782 -2.094; H 2.749 -0.167 -1.398; H 2.136 -1.618 -0.599; H 2.225 -0.951 -4.224; H 0.531 -0.353 -4.281; H 1.793 0.610 -3.472; H 0.459 2.103 3.217; H -0.459 -2.103 -3.217; H 1.677 -0.753 3.544; H 0.611 -2.131 3.305; H -1.677 0.753 -3.544; H -0.611 2.131 -3.305"}, "ZnC10H23NO (the monomer)": {"search": "The learned potential OrbMol-v2 relaxed 32 shaken starts, with its groups turned and its ligands swung about the metal. DFT relaxed the shape that it has in the crystal's start, and the potential's lowest. They ended within 0.3 kJ/mol.", "net_unpaired_electrons": 0, "ligand_atoms_at_bonding_distance": "Zn has 1 C and 1 N and 1 O", "dipole_D": 4.27, "symmetry_within_0.3_Å": {"symmetry_number": 1, "is_chiral": true}, "lowest_modes_cm-1": "21 44 49 67 97 129 145 153 175 215 229 232", "structure_Å": "Zn 0.379 0.901 0.622; O -1.169 0.074 1.135; N 0.554 -0.155 -1.419; C 1.663 3.198 1.954; C -0.506 -2.212 1.586; C -2.900 -1.531 1.310; C -0.192 -2.144 -2.807; C 1.793 2.234 0.766; C -1.423 -1.552 -0.697; C -1.464 -1.277 0.827; C -0.131 0.794 -2.311; C 1.983 -0.211 -1.757; C -0.065 -1.520 -1.409; H 1.657 2.660 2.915; H 0.729 3.779 1.908; H 2.496 3.923 1.992; H -0.619 -2.042 2.667; H 0.544 -1.999 1.326; H -0.706 -3.277 1.374; H -3.207 -2.579 1.161; H -2.971 -1.288 2.380; H -3.599 -0.877 0.765; H 0.743 -2.083 -3.385; H -0.449 -3.209 -2.708; H -0.992 -1.665 -3.392; H 2.756 1.695 0.822; H 1.830 2.806 -0.180; H -1.841 -2.560 -0.874; H -2.121 -0.847 -1.183; H -0.023 0.523 -3.378; H 0.306 1.794 -2.168; H -1.199 0.847 -2.060; H 2.163 -0.543 -2.798; H 2.497 -0.902 -1.073; H 2.423 0.789 -1.635; H 0.644 -2.137 -0.829"}}}, "run_times": ["r²SCAN single point on a molecule, to choose its spin, in VASP (72 atoms): 67 s on 32 vCPUs (AMD EPYC).", "rev-vdW-DF2 relaxation of a crystal and its cell in VASP (72 atoms): 513 s on 16 vCPUs (AMD EPYC).", "rev-vdW-DF2 force constants of a crystal by finite differences in VASP, 4 runs (216 atoms): 2,611 to 4,858 s each on 32 vCPUs (AMD EPYC, Intel Xeon).", "phonons and free energies from the force constants, in Phonopy (72 atoms): 3 s on 4 vCPUs (Intel Xeon).", "single points on a crystal, up to r²SCAN+rVV10, in VASP (72 atoms): 315 s on 16 vCPUs (AMD EPYC).", "single points on a crystal, up to PBE0, in VASP (72 atoms): 1,749 s on 16 vCPUs (Intel Xeon).", "rev-vdW-DF2 single point on a molecule in its crystal's shape, in VASP (72 atoms): 155 s on 32 vCPUs (AMD EPYC).", "a search of a molecule's shapes, with the learned potential OrbMol-v2, 3 runs (36 to 72 atoms): 72 to 201 s each on 8 vCPUs (AMD EPYC, Intel Xeon).", "rev-vdW-DF2 relaxation of a molecule in VASP, 2 runs (72 atoms): 437 to 444 s each on 32 vCPUs (AMD EPYC, Intel Xeon).", "rev-vdW-DF2 force constants of a molecule by finite differences in VASP, 9 runs (72 atoms): 959 to 1,400 s each on 32 vCPUs (AMD EPYC, Intel Xeon).", "single points on a molecule, up to r²SCAN+rVV10, in VASP (72 atoms): 773 s on 32 vCPUs (AMD EPYC).", "single points on a molecule, up to PBE0, in VASP (72 atoms): 375 s on 32 vCPUs (AMD EPYC).", "r²SCAN single point on a molecule, to choose its spin, in VASP (36 atoms): 50 s on 16 vCPUs (Intel Xeon).", "rev-vdW-DF2 relaxation of a molecule in VASP, 2 runs (36 atoms): 327 to 594 s each on 16 vCPUs (AMD EPYC, Intel Xeon).", "rev-vdW-DF2 force constants of a molecule by finite differences in VASP, 5 runs (36 atoms): 1,584 to 2,004 s each on 16 vCPUs (AMD EPYC, Intel Xeon).", "single points on a molecule, up to r²SCAN+rVV10, in VASP (36 atoms): 783 s on 16 vCPUs (Intel Xeon).", "single points on a molecule, up to PBE0, in VASP (36 atoms): 183 s on 16 vCPUs (Intel Xeon)."]}